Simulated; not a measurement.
{"formula": "Mn3Rh4Sn", "space_group": "I4/mmm", "property": "electric field gradients and quadrupole couplings", "method": {"name": "r²SCAN", "program": "dft", "known_error": "In our tests on 74 crystals, none a known magnet or with a U, 83 quadrupole couplings lay typically 10% from the measured ones, but small ones can be far off, and in four salts with nearly degenerate d orbitals Fe's Mössbauer splittings were mostly 1.6 to 3 times too large."}, "notes": ["The gradients are for atoms at rest. Vzz is the tensor's principal value of largest size. A coupling is the size of eQVzz/h, for the isotope's tabulated quadrupole moment Q (Stone, IAEA, INDC(NDS)-0833, 2021). A site's number counts its element's sites in the structure's order.", "Spin–orbit coupling is left out, which can move the gradients at and beside Sn. In our tests it moved some heavy elements' by next to nothing, and Bi's in Bi₂Se₃ by over half.", "The gradients are those of the magnetic state, whose order, uneven filling of the orbitals or slight distortion can give a site a gradient or an asymmetry that the structure's symmetry forbids. Where it makes a site's atoms differ, the largest is given. An NQR line leaves out the hyperfine field of that order, which would split it.", "The remaining notes are on the crystal's structure and ground state.", "r²SCAN can give a metal moments that are too large, or that the real one lacks, and can choose the wrong order.", "r²SCAN's large moments on Mn made several metals' volumes over 5% too large in our tests."], "caution": "Some of these results are doubtful; see the notes after them.", "values": {"sites": {"Mn1": {"Vzz_1e21_V_per_m2": -1.87, "asymmetry": 0.0, "Vzz_axis": "along c", "isotope": "55Mn", "quadrupole_coupling_size_MHz": 14.9, "highest_NQR_line_MHz": 4.47}, "Mn2": {"Vzz_1e21_V_per_m2": 0.75, "asymmetry": 0.0, "Vzz_axis": "along c", "isotope": "55Mn", "quadrupole_coupling_size_MHz": 5.98, "highest_NQR_line_MHz": 1.79}, "Rh": {"Vzz_1e21_V_per_m2": 0.59, "asymmetry": 0.78}, "Sn": {"Vzz_1e21_V_per_m2": 1.14, "asymmetry": 0.0}}}, "structure": {"cell": {"a": 4.357, "c": 12.341}, "sites": [["Mn", "2a", 0, 0, 0], ["Mn", "4e", 0, 0, 0.2482], ["Rh", "8g", 0, 0.5, 0.1275], ["Sn", "2b", 0, 0, 0.5]], "relaxed_in": "r²SCAN", "starting_structure": "a calculated one from the Alexandria database"}, "ground_state": {"method": "r²SCAN", "program": "dft", "energy_above_hull_meV_per_atom": 0, "magnetic_order": "ferromagnetic"}, "notes_on_the_results": {"notes": ["By Löwdin's projections, Mn1's d orbitals hold 5.48 electrons, and dxy + dx²−y² − (dxz + dyz)/2 − dz² is −0.03, with z along the axis of Vzz; Mn2's d orbitals hold 5.49 electrons, and dxy + dx²−y² − (dxz + dyz)/2 − dz² is +0.01, with z along the axis of Vzz. These counts move charge from anions to cations, so they compare only between sites with like neighbours, and to about 0.03 electron. A positive imbalance makes Vzz more positive, but uneven p orbitals, which aren't counted, often outweigh it.", "At Rh and Sn, a coarser mesh of k-points may change the gradient by up to a quarter, or by 0.04 × 10²¹ V/m² where it is small."]}, "run_times": {"this_property": ["r²SCAN single point with electric field gradients, 2 runs (8 atoms, spin-polarised): 44 s (1,728 k-points) and 74 s (4,000 k-points) on 16 vCPUs (AMD EPYC).", "r²SCAN single point (8 atoms, 800 k-points, spin-polarised): 81 s on 4 vCPUs (AMD EPYC).", "Together these used 37 vCPU-minutes."]}}